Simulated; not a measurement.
{"formula": "ScMoB3", "space_group": "Cmcm", "property": "orbital make-up of the electronic states", "method": {"name": "r²SCAN, with Löwdin's projections of the states", "program": "our DFT code", "known_error": "In our tests on 61 crystals, our DFT code and VASP agreed within 0.05 eV on a centre and 1 point on a share nine times in ten, but another choice of orbitals often changes a share by 10 to 60% of itself, and typically moves a centre by 0.1 eV, or by 0.3 for an early metal's d and 0.7 for a metal's p."}, "notes": ["Our DFT code projects the states on free atoms' orbitals, made orthogonal by Löwdin's method, and our own script averages over energy, so counts and shares are approximate.", "A shell's centre is the mean energy of the middle 80% of its filled states, over all its element's atoms, and its marks are the means around their 10% and 90% points. Its count includes its share of the bonds, so a formally empty shell has one too.", "Energies are from the Fermi level, and states are counted down to −17 eV. A shell may have gaps between its marks, so its centre is a mean and needn't be a level. Weight in a distant band can pull a mark far out, and the centre too.", "Densities of states are of both spins, and are converged to about 5%, except beside narrow peaks and in dips. Those at the Fermi level are averaged over about 0.1 eV, so beside a steep edge they take in its tail.", "The rest of the states lies in shells that aren't named, such as most elements' outer s, or in no orbital, as between the atoms. Most metals' empty p shells aren't projected on, so their neighbours' counts and shares take in part of that weight.", "The d shell of Sc is wide enough to take in part of the neighbours' states, so its weight in the filled states and at the Fermi level can be too high."], "values": {"filled_shells": {"Sc 3d": {"electrons_per_atom": 1.9, "centre_eV": -3.01, "lower_mark_eV": -8.6, "upper_mark_eV": -0.5}, "Mo 4d": {"electrons_per_atom": 5.0, "centre_eV": -3.35, "lower_mark_eV": -6.9, "upper_mark_eV": -0.9}, "B 2p": {"electrons_per_atom": 2.5, "centre_eV": -4.3, "lower_mark_eV": -8.7, "upper_mark_eV": -1.7}}, "states_at_the_fermi_level_per_eV_per_atom": 0.18, "mean_states_per_eV_per_atom_in_ranges_from_the_fermi_level": {"−1.5 to 0 eV": 0.28, "−0.3 to 0 eV": 0.2, "0 to 0.3 eV": 0.19, "0 to 1.5 eV": 0.35}, "shares_at_the_fermi_level_percent": {"Mo 4d": 49, "Sc 3d": 24, "B 2p": 24, "the rest": 3}, "states_at_the_fermi_level_per_eV_per_atom_of_its_element": {"Sc 3d": 0.21, "Mo 4d": 0.44, "B 2p": 0.07}}, "structure": {"cell": {"a": 3.324, "b": 19.254, "c": 3.108}, "sites": [["Sc", "4c", 0, 0.0712, 0.25], ["Mo", "4c", 0, 0.794, 0.25], ["B", "4c", 0, 0.382, 0.25], ["B", "4c", 0, 0.4766, 0.25], ["B", "4c", 0, 0.6674, 0.25]], "relaxed_in": "r²SCAN", "starting_structure": "a calculated one from the Open Quantum Materials Database"}, "ground_state": {"method": "r²SCAN", "program": "our DFT code", "energy_above_hull_meV_per_atom": 40, "magnetic_order": "none"}, "notes_on_the_results": {"notes": ["Within 1.5 eV of the Fermi level the density of states, per eV and atom and averaged over about 0.1 eV, is highest (0.60) at +1.35 eV. Within 1.5 eV of the Fermi level it is lowest (0.17) at −0.05 eV."]}, "run_times": {"this_property": ["Our DFT code, r²SCAN single point with density of states (10 atoms, 11×11×11 k-mesh, 8,400-point k-mesh for the density of states): 28 s on 16 vCPUs (AMD EPYC)."]}}